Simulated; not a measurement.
{"formula": "Li4MnTi3S8", "space_group": "R-3m", "property": "electric field gradients and quadrupole couplings", "method": {"name": "r²SCAN", "program": "dft", "known_error": "In our tests on 74 crystals, none a known magnet or with a U, 83 quadrupole couplings lay typically 10% from the measured ones, but small ones can be far off, and in four salts with nearly degenerate d orbitals Fe's Mössbauer splittings were mostly 1.6 to 3 times too large."}, "notes": ["The gradients are for atoms at rest. Vzz is the tensor's principal value of largest size. A coupling is the size of eQVzz/h, for the isotope's tabulated quadrupole moment Q (Stone, IAEA, INDC(NDS)-0833, 2021). A site's number counts its element's sites in the structure's order.", "The gradients are those of the magnetic state, whose order, uneven filling of the orbitals or slight distortion can give a site a gradient or an asymmetry that the structure's symmetry forbids. Where it makes a site's atoms differ, the largest is given. An NQR line leaves out the hyperfine field of that order, which would split it.", "The remaining notes are on the crystal's structure and ground state.", "Without a U, r²SCAN can turn an insulating sulfide or selenide with moments into a metal, as r²SCAN did GaV₄S₈ in our tests, though most such metals had no gap in HSE06 either.", "r²SCAN can give a metal moments that are too large, or that the real one lacks, and can choose the wrong order."], "caution": "Some of these results are doubtful; see the notes after them.", "values": {"sites": {"Li1": {"Vzz_1e21_V_per_m2": 0.0}, "Li2": {"Vzz_1e21_V_per_m2": 0.01}, "Mn": {"Vzz_1e21_V_per_m2": 0.42, "asymmetry": 0.0, "Vzz_axis": "along c", "isotope": "55Mn", "quadrupole_coupling_size_MHz": 3.34, "highest_NQR_line_MHz": 1.0}, "Ti": {"Vzz_1e21_V_per_m2": -1.2, "asymmetry": 0.45, "isotope": "49Ti", "quadrupole_coupling_size_MHz": 7.19, "highest_NQR_line_MHz": 1.51}, "S1": {"Vzz_1e21_V_per_m2": -0.81, "asymmetry": 0.0, "isotope": "33S", "quadrupole_coupling_size_MHz": 1.36, "highest_NQR_line_MHz": 0.68}, "S2": {"Vzz_1e21_V_per_m2": 0.47, "asymmetry": 0.39, "isotope": "33S", "quadrupole_coupling_size_MHz": 0.782, "highest_NQR_line_MHz": 0.401}}}, "structure": {"cell": {"a": 7.09, "c": 18.134}, "sites": [["Li", "3a", 0, 0, 0], ["Li", "9e", 0.5, 0, 0], ["Mn", "3b", 0, 0, 0.5], ["Ti", "9d", 0.5, 0, 0.5], ["S", "6c", 0, 0, 0.2451], ["S", "18h", 0.1634, 0.8366, 0.0886]], "relaxed_in": "r²SCAN", "starting_structure": "a calculated one from the Alexandria database"}, "ground_state": {"method": "r²SCAN", "program": "dft", "energy_above_hull_meV_per_atom": 9, "magnetic_order": "antiferromagnetic", "kind_of_order_is_decided_in_this_method": false}, "notes_on_the_results": {"notes": ["By Löwdin's projections, Mn's d orbitals hold 5.37 electrons, and dxy + dx²−y² − (dxz + dyz)/2 − dz² is +0.03, with z along the axis of Vzz. These counts move charge from anions to cations, so they compare only between sites with like neighbours, and to about 0.03 electron. A positive imbalance makes Vzz more positive, but uneven p orbitals, which aren't counted, often outweigh it.", "At Li1, Vzz is under 0.005 in size, and is counted as zero.", "At Li2, Ti, S1 and S2, a coarser mesh of k-points may change the gradient by up to a quarter, or by 0.04 × 10²¹ V/m² where it is small.", "At Li2 the asymmetry comes out as 0.06, and 7Li's coupling and highest NQR line as 0.011 and 0.005 MHz. Only Vzz is given as a value, and it shows only that the gradient is near zero, since in a metal so small a one may be mostly the k-mesh's noise.", "The remaining notes are on the crystal's structure and ground state.", "The magnetic order is undecided, since the lowest states are too close to rank with confidence."]}, "run_times": {"this_property": ["r²SCAN single point with electric field gradients, 2 runs (32 atoms, spin-polarised): 20 s (108 k-points) and 24 s (242 k-points) on 16 vCPUs (Intel Xeon).", "r²SCAN single point (32 atoms, 512 k-points, spin-polarised): 34 s on 16 vCPUs (AMD EPYC).", "Together these used 21 vCPU-minutes."]}}